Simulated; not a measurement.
{"formula": "CeSe2Cl2", "space_group": "C2/m", "property": "one free layer's structure and bands, and the energy to peel it off the crystal", "method": {"name": "r²SCAN+rVV10, with HSE06 for the gap that is marked so", "program": "dft", "known_error": "In our tests its exfoliation energies lay within the wide scatter of measurements for three crystals and 35% under the one measurement for a fourth, the gaps of 11 monolayers were on average a fifth narrower than tunnelling spectra give on a substrate (which itself narrows them), and the ionisation energies of three dichalcogenides were within 0.15 eV of the usual values on a substrate, so that with the narrow gaps their affinities came out 0.4 to 0.6 eV too large, while wide-gap BN's ionisation energy was 1.5 eV too small. Those tests were all without HSE06."}, "notes": ["Here k is in the reciprocal vectors of the layer's cell.", "The layer's values leave out spin–orbit coupling.", "The shortest contact between the crystal's layers is Se–Se.", "The layer was relaxed with about 14 Å of vacuum between its images, keeping its symmetry, and wasn't tested for distortions or unstable vibrations. Its cell is converged to about 0.3% by its stress, with any steps made between relaxations in fixed cells.", "The space group and the ground state are the bulk crystal's, as are the sizes of the errors in the later notes, though their warnings about the method hold for the layer too."], "caution": "Some of these results are doubtful; see the notes after them.", "structure": {"free_layer": {"layer_group_in_its_standard_setting": "c2/m11", "cell": {"a": 6.919, "b": 7.398, "gamma": 117.88}, "columns": ["element", "x", "y", "height_Å"], "atoms": [["Ce", 0.1529, 0.3058, 0.0], ["Ce", 0.8471, 0.6942, 0.0], ["Se", 0.015, 0.0, -2.163], ["Se", 0.2872, 0.0, -0.828], ["Se", 0.7128, 0.0, 0.828], ["Se", 0.985, 0.0, 2.163], ["Cl", 0.4778, 0.5811, -1.589], ["Cl", 0.8966, 0.4189, -1.589], ["Cl", 0.1034, 0.5811, 1.589], ["Cl", 0.5222, 0.4189, 1.589]], "relaxed_in": "r²SCAN+rVV10"}, "bulk_crystal": {"cell": {"a": 6.86, "b": 13.183, "c": 6.798, "beta": 113.23}, "sites": [["Ce", "4g", 0, 0.1519, 0], ["Se", "4i", 0.1482, 0, 0.3474], ["Se", "4i", 0.3431, 0, 0.1369], ["Cl", "8j", 0.2795, 0.2918, 0.2497]], "relaxed_in": "r²SCAN+rVV10", "starting_structure": "a calculated one from the Alexandria database"}}, "values": {"exfoliation_energy_meV_per_Å2": 14.2, "exfoliation_energy_meV_per_atom": 64, "layer_band_gap_eV": 0.68, "layer_gap_is_direct": null, "layer_least_direct_gap_eV": 0.69, "layer_least_direct_gap_at": "k = (0, 0.5)", "layer_band_gap_hse06_eV": 1.56, "layer_ionisation_energy_eV": 6.23, "layer_electron_affinity_eV": 5.55, "layer_magnetic_order": "none", "layer_thickness_between_outermost_nuclei_Å": 4.33, "layer_strain_when_freed_percent": {"least": -0.8, "greatest": 0.9}, "layer_spacing_in_the_crystal_Å": 6.25, "shortest_contact_between_layers_Å": 3.43}, "ground_state": {"method": "r²SCAN+rVV10", "program": "dft", "energy_above_hull_meV_per_atom": 97, "magnetic_order": "none"}, "notes_on_the_results": {"notes": ["The layer's gap comes out indirect, with its valence top at k = (0, 0.5) and its conduction bottom at a point near k = (0.58, −0.29), but by under 0.1 eV, too little for the method to settle.", "In HSE06, by the DFT code, at the same positions and without spin–orbit coupling, the layer's gap is 1.56 eV, direct or nearly so. The crystal's gap in HSE06 is 1.26 eV.", "The remaining notes are on the crystal's structure and ground state.", "In r²SCAN+rVV10, a gap as narrow as this crystal's is often half the real one, or less."]}, "run_times": {"this_property": ["r²SCAN+rVV10 single point, 6 runs (10 atoms, 150 k-points): 7 to 29 s each on 16 vCPUs, summing to 83 s.", "r²SCAN+rVV10 single point, 2 runs (10 atoms, 25 k-points, cell with vacuum): 22 to 26 s each on 4 vCPUs (Intel Xeon).", "r²SCAN+rVV10 relaxation in a fixed cell, 4 runs (10 atoms, 25 k-points, cell with vacuum): from 11 s (4 steps) to 15 s (6 steps) on 16 vCPUs (Intel Xeon), summing to 52 s.", "r²SCAN+rVV10 single point with band energies, 2 runs (10 atoms, 25 k-points, cell with vacuum): 14 s (bands at 32 k-points) and 33 s (bands at 46 k-points) on 16 vCPUs (Intel Xeon).", "HSE06 single point with band energies (10 atoms, 12 k-points, bands at 5 k-points, cell with vacuum): 4.2 min on 32 vCPUs (Intel Xeon).", "HSE06 single point with band energies (10 atoms, 60 k-points, bands at 3 k-points): 4.3 min on 16 vCPUs (Intel Xeon).", "Together these used 4.2 vCPU-hours."]}}